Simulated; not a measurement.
{"title": "On fluorinated β-Ga₂O₃(010), with 11.6 F per nm², AlCl₂(CH₃) hands one Cl to one Ga atom, and leaves with one of the surface's halogen atoms", "sort": "barrier of a ligand exchange", "process": "A model of a step in thermal atomic layer etching. Materials and reagents are varied systematically, so this pair needn't be a known or workable etch.", "equation": "F* + AlCl₂(CH₃) → Cl* + AlFCl(CH₃)", "notation": "A star marks what is bound to the surface. Each gas is the one written molecule, though some would condense or form dimers, as those of Al and Ga do strongly.", "surface": "fluorinated β-Ga₂O₃(010), with 11.6 F per nm². The reacting atom is one of the top Ga atoms, chosen for its bonds to F. It starts with 3 F and 2 O as neighbours, of which no F is terminal. Only paths that hand the ligand to that atom were searched.", "series": [{"series": "On fluorides and fluorinated surfaces, AlCl₂(CH₃) hands one Cl to a metal atom, and leaves with one of the surface's halogen atoms", "what_changes": "the surface", "here": "fluorinated β-Ga₂O₃(010), with 11.6 F per nm²"}, {"series": "On fluorinated β-Ga₂O₃(010), with 11.6 F per nm², a reagent hands one Cl to one Ga atom, and leaves with one of the surface's halogen atoms", "what_changes": "the reagent", "here": "AlCl₂(CH₃)"}, {"series": "On fluorinated β-Ga₂O₃(010), with 11.6 F per nm², a compound of Al hands one Cl to one Ga atom, and leaves with one of the surface's halogen atoms", "what_changes": "the ligands that stay", "here": "AlCl₂(CH₃)"}], "method": {"slab": "The slab was cut from the bulk crystal, with 6 planes, of which the lowest 2 are held. Some of the top layer's O were each exchanged for two F, at places that were sought with the learned potential PET-MAD and ranked in r²SCAN+rVV10. Its back has the same ending, which is held too. For this record DFT relaxed all but the 48 held atoms of the slab's 136 (Ga₄₈O₅₆F₃₂), in a periodic cell of 11.59 by 12.21 Å at 104° (1.37 nm²) that is 27.5 Å high.", "dft": "Plane-wave PAW DFT, with a cutoff of 570 eV (around which the plane waves fade out), the Γ point alone, Gaussian smearing of 0.02 eV and a dipole correction. Each gas is one molecule in a box, at the same cutoff. Structures were converged on r²SCAN+rVV10's own forces, to 0.03 eV/Å unless a doubt says otherwise, by our optimiser, in which a learned potential only chooses the next point. Each energy is then a single point with a search for lower electronic states, magnetic ones included. The values in HSE06-D3(BJ), rev-vdW-DF2, RPBE and ωB97M-V are such single points on r²SCAN+rVV10's structures, and not those methods' own minima or saddles. RPBE has no dispersion term, so can put a state that dispersion binds, as it does a large adsorbed molecule, far too high.", "search": "Paths were searched with the potential PET-MAD (PET-MAD-S 1.6, learned from r²SCAN without spin), with D3(BJ) added. From 32 choices of reacting atoms it relaxed 219 poses with the bonds half made, tried to climb from 44 of them to saddles, and drove the bonds from 20 other starts, and found 24 paths, repeats included. The choices were of these sorts: Al goes to a terminal F that isn't bonded to that Ga atom; Al goes to a bridging F of the same Ga atom; Al goes to a bridging F that isn't bonded to that Ga atom. 7 of the lowest paths were then tried in DFT. The record gives one that runs downhill from the gas if there is one, and otherwise the lowest, preferring those without side reactions. Each saddle has a negative curvature in DFT, and was followed down on both sides. A lower path, or another reaction altogether, may exist. Any barrier between the gas and the path's start wasn't searched for in DFT. Where a path's products lie above its saddle, it was ranked mostly by their energy in the potential. The potential also searched for deeper bound states, from about 30 starts in which the ligand had already passed.", "zero_point_terms": "They are harmonic, from the vibrations of 20 atoms at and around the reacting bonds, with all the others held. None is given for a value whose free molecule isn't wholly among those atoms.", "warnings": "The optimiser's points go through the program's interface for dynamics, which can warn of a trajectory's energy whenever the search jumps to an unrelated structure. A real change of electronic state at a given structure shows against its single point, and is then listed as a doubt."}, "known_errors": ["This sort missed our check against the temperatures at which chlorosilanes begin to exchange Cl for F on fluoride powders, which tests only an order. Over 14 cases, the path's highest point over the free reagent in r²SCAN+rVV10 put 16 of 22 like pairs (73%) in the measured order, where the mark was 75% and chance gives 50%. No other reagent or sort of surface was tested. Si(CH₃)₄, which doesn't react, lay above SiCl₄ on 5 of the 5 fluorides that have both values, where the mark was 5 of 6. No single step's measured barrier was found.", "A search with twice the effort and another seed led DFT to a highest saddle or a product over 0.1 eV lower in 8 of 28 repeated cases (by up to 1.19 eV), and to another sort of outcome in 3. On bare oxides alone, it found a lower one in 4 of 7. A finer k-mesh changed 14 cases' energies by 0.003 eV on average (0.4% of their mean size), and by at most 0.01.", "Molecules and crystals passed our check of the changes between like cases, against measured or tabulated enthalpies, which include the vibrations that these energies lack. r²SCAN+rVV10's mean errors, with their shares of the enthalpies' mean size, were 0.17 eV (5%) for 19 sublimations of halides, 0.10 eV (9%) for 13 gaseous dimers and adducts, 0.31 eV (33%) for 9 gas reactions that each exchange two to four F for Cl (half of it from InF₃ alone) and 0.33 eV (35%) for 4 reactions that form gaseous acetylacetonates. In the first two groups its values mostly lie above the enthalpies. On r²SCAN+rVV10's structures the four shares were 4, 8, 50 and 52% in HSE06-D3(BJ); 11, 10, 39 and 46% in rev-vdW-DF2; 43, 42, 41 and 53% in RPBE; 4, 5, 35 and 24% in ωB97M-V.", "Energies are electronic ones, extrapolated to no smearing, with no zero-point, thermal or entropy terms and no spin–orbit coupling. They hold for this slab and coverage, and the slab's size wasn't varied for this case."], "doubts": ["Some of these results are doubtful; see the notes after them."], "reacting_bonds": {"site_and_mechanism": "Al goes to a bridging F that isn't bonded to that Ga atom", "bonds_to_form": ["Cl139–Ga125", "Al137–F110"], "bonds_to_break": ["Al137–Cl139"], "bonds_free_to_break_or_stay": ["F110–Ga98", "F110–Ga126"]}, "outcome": "One saddle was found on the path. This path's largest rise is from the path's end to the products apart. Off this path, a larger rise is the leaving molecule's desorption (with any later settling of the surface), after the exchange, from the most strongly bound state that a separate search found.", "values": [{"quantity": "barrier", "definition": "The energy of the saddle less that of the adsorbed complex. The path itself starts 0.64 eV above the latter, and no barrier between those two was calculated.", "eV": {"r²SCAN+rVV10": 0.71, "HSE06-D3(BJ)": 0.72, "rev-vdW-DF2": 0.78, "RPBE": 1.04, "ωB97M-V": 0.75}, "agreement": "The slab's 4 methods with dispersion span 0.07 eV, or 10% of r²SCAN+rVV10's value.", "zero_point_term_to_add_eV": {"r²SCAN+rVV10": 0.0}}, {"quantity": "saddle's energy from the gas", "definition": "The energy of the saddle less that of the reactants apart. It's negative where the saddle lies below the gas's level.", "eV": {"r²SCAN+rVV10": -1.91, "HSE06-D3(BJ)": -1.82, "rev-vdW-DF2": -1.46, "RPBE": -0.08, "ωB97M-V": -1.8}, "agreement": "The slab's 4 methods with dispersion agree on the sign, and span 0.45 eV, or 24% of r²SCAN+rVV10's value. RPBE, without dispersion, has the same sign as r²SCAN+rVV10."}, {"quantity": "reverse barrier", "definition": "The energy of the saddle less that of the path's end.", "eV": {"r²SCAN+rVV10": 0.77, "HSE06-D3(BJ)": 0.72, "rev-vdW-DF2": 0.7, "RPBE": 0.61, "ωB97M-V": 0.74}, "agreement": "The slab's 4 methods with dispersion span 0.07 eV, or 9% of r²SCAN+rVV10's value.", "zero_point_term_to_add_eV": {"r²SCAN+rVV10": -0.01}}, {"quantity": "largest rise", "definition": "Each method's own largest rise from one state to a later one, between the reactants and the products, among the path's states that it calculated. In r²SCAN+rVV10 it's from the path's end to the products apart.", "eV": {"r²SCAN+rVV10": 2.05, "HSE06-D3(BJ)": 1.85, "rev-vdW-DF2": 1.59, "RPBE": 1.04, "ωB97M-V": 1.92}, "agreement": "The slab's 4 methods with dispersion span 0.46 eV, or 22% of r²SCAN+rVV10's value."}, {"quantity": "adsorption energy", "definition": "The energy of the adsorbed complex less that of the reactants apart. It's negative where the gas binds. That state is a chemically bound adduct, with Al137–F134 formed. Only places near the reacting sites were searched.", "eV": {"r²SCAN+rVV10": -2.62, "HSE06-D3(BJ)": -2.54, "rev-vdW-DF2": -2.24, "RPBE": -1.13, "ωB97M-V": -2.55}, "agreement": "The slab's 4 methods with dispersion agree on the sign, and span 0.38 eV, or 15% of r²SCAN+rVV10's value. RPBE, without dispersion, has the same sign as r²SCAN+rVV10."}, {"quantity": "reaction energy", "definition": "The energy of the products apart less that of the reactants apart. It's negative where the step releases energy. The surface after was relaxed from this path's end, and may not be in its lowest form.", "eV": {"r²SCAN+rVV10": -0.63, "HSE06-D3(BJ)": -0.7, "rev-vdW-DF2": -0.64, "RPBE": -0.44, "ωB97M-V": -0.63}, "agreement": "The slab's 4 methods with dispersion agree on the sign, and span 0.07 eV, or 11% of r²SCAN+rVV10's value. RPBE, without dispersion, has the same sign as r²SCAN+rVV10."}, {"quantity": "reaction energy before anything leaves", "definition": "The energy of the path's end less that of the reactants apart.", "eV": {"r²SCAN+rVV10": -2.68, "HSE06-D3(BJ)": -2.54, "rev-vdW-DF2": -2.16, "RPBE": -0.69, "ωB97M-V": -2.54}, "agreement": "The slab's 4 methods with dispersion agree on the sign, and span 0.52 eV, or 19% of r²SCAN+rVV10's value. RPBE, without dispersion, has the same sign as r²SCAN+rVV10."}, {"quantity": "desorption energy of what leaves", "definition": "The energy of the products apart less that of the path's end. It includes the surface's relaxation afterwards, and no barrier to it was searched for.", "eV": {"r²SCAN+rVV10": 2.05, "HSE06-D3(BJ)": 1.85, "rev-vdW-DF2": 1.51, "RPBE": 0.25, "ωB97M-V": 1.92}, "agreement": "The slab's 4 methods with dispersion agree on the sign, and span 0.54 eV, or 26% of r²SCAN+rVV10's value. RPBE, without dispersion, has the same sign as r²SCAN+rVV10."}, {"quantity": "energy of the deepest bound state that a separate search found", "definition": "From the reactants apart. The potential proposed it, and DFT relaxed it. The way into it wasn't calculated. In it the exchange is done, and the molecule that is to leave is still adsorbed. It has the bonds F110–Ga117 2.12, F110–Al137 1.72, Ga125–Cl139 2.36, Ga126–Cl139 2.35, Ga127–Cl138 2.45, F136–Al137 1.77, Al137–Cl138 2.23 and Al137–C140 1.91 Å.", "eV": {"r²SCAN+rVV10": -3.31, "HSE06-D3(BJ)": -3.18, "rev-vdW-DF2": -2.82, "RPBE": -1.47, "ωB97M-V": -3.22}, "agreement": "The slab's 4 methods with dispersion agree on the sign, and span 0.49 eV, or 15% of r²SCAN+rVV10's value. RPBE, without dispersion, has the same sign as r²SCAN+rVV10."}, {"quantity": "rise from that state", "definition": "The energy of the leaving gas and the surface after the step, less that state's. It is the leaving molecule's desorption (with any later settling of the surface), after the exchange, from the most strongly bound state that a separate search found. It matters only if the molecule reaches that state. The other values count from the path's own states.", "eV": {"r²SCAN+rVV10": 2.68, "HSE06-D3(BJ)": 2.48, "rev-vdW-DF2": 2.18, "RPBE": 1.02, "ωB97M-V": 2.59}, "agreement": "The slab's 4 methods with dispersion span 0.50 eV, or 19% of r²SCAN+rVV10's value."}], "notes": ["The potential also found a route to the products apart with no saddle, whose top it puts at -0.6 eV, so the gas may be able to leave without crossing this one.", "No rate is given, since the barrier or the vibrations that were calculated don't support one."], "states": {"about": "All of these are r²SCAN+rVV10's, unless a key names another method. An atom's number is its place in the cell, and a bonded neighbour is any atom within about 1.3 times the sum of the covalent radii, which at a saddle can be a mere contact. Energies count from the surface before the step, with any arriving gas far away. An imaginary wavenumber is from DFT's curvature along a direction that the optimiser's model gave, so its size is a lower limit. A slab's gap and edges are those of the whole thin slab at its k-points, surface states and underside included, so they aren't the material's own. Where a molecule has no bound empty level, its LUMO is a state of its box. The dipole is the whole cell's, and is positive where its positive end is on top.", "in_order": [{"state": "the surface before the step", "is": "a minimum", "lengths_Å": {"F110–Ga98": 2.01, "F110–Ga126": 1.93}, "bonded_neighbours_Å": {"Ga98": "O102 1.90, O114 1.93, O86 1.96, O107 2.00, O74 2.08, F110 2.01", "F110": "Ga126 1.93, Ga98 2.01", "Ga125": "O102 1.85, O116 1.87, F109 1.93, F131 1.94, F129 1.98", "Ga126": "O101 1.85, O115 1.87, F110 1.93, F132 1.94, F129 1.97"}, "bader_charges_e": {"Ga98": 2.06, "F110": -0.78, "Ga125": 2.11, "Ga126": 2.11}, "gap_eV": {"r²SCAN+rVV10": 3.34, "HSE06-D3(BJ)": 4.58}, "band_edges_from_the_vacuum_eV": {"r²SCAN+rVV10": {"highest_filled": -8.92, "lowest_empty": -5.59}, "HSE06-D3(BJ)": {"highest_filled": -9.83, "lowest_empty": -5.24}}, "dipole_e_Å": 0.0}, {"state": "the arriving gas", "is": "a molecule of AlCH₃Cl₂", "lengths_Å": {"Al137–Cl139": 2.09}, "bonded_neighbours_Å": {"Al137": "C140 1.92, Cl139 2.09, Cl138 2.09", "Cl139": "Al137 2.09"}, "bader_charges_e": {"Al137": 2.39, "Cl139": -0.83}, "homo_lumo_gap_eV": {"r²SCAN+rVV10": 6.51, "HSE06-D3(BJ)": 7.2}}, {"state": "the adsorbed complex", "is": "a minimum off the path, the lowest that was found with the gas whole, which may lie at another site", "energy_eV": -2.62, "lengths_Å": {"Al137–Cl139": 2.21, "Al137–F134": 1.75, "Cl138–Ga118": 2.44}, "bonded_neighbours_Å": {"Ga118": "O116 1.86, O90 1.89, O106 1.98, F122 1.96, F134 1.98, Cl138 2.44", "F134": "Al137 1.75, Ga118 1.98", "Al137": "F134 1.75, C140 1.91, Cl139 2.21, Cl138 2.22", "Cl138": "Al137 2.22, Ga118 2.44", "Cl139": "Al137 2.21, Ga125 2.46"}, "bader_charges_e": {"Ga118": 2.04, "F134": -0.85, "Al137": 2.45, "Cl138": -0.72, "Cl139": -0.73, "sum over the atoms from the gas": 0.29}, "gap_eV": {"r²SCAN+rVV10": 3.28, "HSE06-D3(BJ)": 4.29}, "dipole_e_Å": 0.56, "other_bonds_since_the_reactants": "Ga118–Cl138 and F134–Al137 formed"}, {"state": "the path's start", "is": "a minimum", "energy_eV": -1.99, "lengths_Å": {"Cl139–Ga125": 2.25, "Al137–F110": 2.94, "Al137–Cl139": 2.41, "F110–Ga98": 2.01, "F110–Ga126": 1.94}, "other_bonds_since_the_reactants": "Ga120–Cl138 and F129–Al137 formed, and Ga125–F129 parted"}, {"state": "the saddle", "is": "a saddle", "energy_eV": -1.91, "lengths_Å": {"Cl139–Ga125": 2.22, "Al137–F110": 2.3, "Al137–Cl139": 2.48, "F110–Ga98": 2.13, "F110–Ga126": 2.02}, "angles_deg": {"Al137–Cl139–Ga125": 116, "Cl139–Al137–F110": 77, "Ga98–F110–Al137": 128, "Ga126–F110–Al137": 92}, "imaginary_wavenumber_per_cm": 98, "bonded_neighbours_Å": {"Ga98": "O102 1.91, O114 1.91, O86 1.95, O107 1.99, O74 2.04, F110 2.13", "F110": "Ga126 2.02, Ga98 2.13, Al137 2.30", "Ga125": "O116 1.81, O102 1.86, F109 2.01, F131 2.04, Cl139 2.22", "Ga126": "O115 1.81, O101 1.87, F132 1.89, F129 1.91, F110 2.02", "Al137": "F129 1.75, F110 2.30, C140 1.92, Cl138 2.20, Cl139 2.48", "Cl139": "Ga125 2.22, Al137 2.48"}, "bader_charges_e": {"Ga98": 2.05, "F110": -0.83, "Ga125": 1.99, "Ga126": 2.08, "Al137": 2.47, "Cl139": -0.63}, "gap_eV": {"r²SCAN+rVV10": 2.78, "HSE06-D3(BJ)": 3.75}, "dipole_e_Å": 0.24, "other_bonds_since_the_reactants": "Ga120–Cl138 and F129–Al137 formed, and Ga125–F129 parted"}, {"state": "the path's end", "is": "a minimum", "energy_eV": -2.68, "lengths_Å": {"Cl139–Ga125": 2.2, "Al137–F110": 1.97, "Al137–Cl139": 3.53, "F110–Ga98": 2.62, "F110–Ga126": 2.05}, "bonded_neighbours_Å": {"Ga98": "O114 1.89, O102 1.90, O86 1.95, O107 1.97, O74 1.98", "F110": "Al137 1.97, Ga126 2.05", "Ga125": "O116 1.84, O102 1.88, F131 1.99, F109 2.02, Cl139 2.20", "Ga126": "O115 1.88, O101 1.89, F129 1.90, F132 1.91, F110 2.05, Cl139 2.66", "Al137": "F133 1.80, F129 1.80, F110 1.97, C140 1.94, Cl138 2.30", "Cl139": "Ga125 2.20, Ga126 2.66"}, "bader_charges_e": {"Ga98": 2.02, "F110": -0.86, "Ga125": 1.99, "Ga126": 2.07, "Al137": 2.52, "Cl139": -0.55}, "gap_eV": {"r²SCAN+rVV10": 2.19, "HSE06-D3(BJ)": 3.15}, "dipole_e_Å": 0.1, "other_bonds_since_the_reactants": "Ga120–Cl138, Ga126–Cl139, F129–Al137 and F133–Al137 formed, and Ga125–F129 parted"}, {"state": "the surface after the step", "is": "a minimum", "lengths_Å": {"Cl139–Ga125": 2.35}, "bonded_neighbours_Å": {"Ga98": "O102 1.91, O114 1.93, O86 1.95, O107 2.01, O74 2.09, F129 1.99", "Ga125": "O116 1.84, O102 1.86, F109 1.96, F131 1.97, Cl139 2.35", "Ga126": "O115 1.84, O101 1.86, F129 1.96, F132 1.97, Cl139 2.35", "Cl139": "Ga125 2.35, Ga126 2.35"}, "bader_charges_e": {"Ga98": 2.06, "Ga125": 2.01, "Ga126": 2.01, "Cl139": -0.52}, "gap_eV": {"r²SCAN+rVV10": 3.37, "HSE06-D3(BJ)": 4.62}, "band_edges_from_the_vacuum_eV": {"r²SCAN+rVV10": {"highest_filled": -8.89, "lowest_empty": -5.51}, "HSE06-D3(BJ)": {"highest_filled": -9.79, "lowest_empty": -5.17}}, "dipole_e_Å": 0.03, "other_bonds_since_the_reactants": "Ga98–F129 and Ga126–Cl139 formed, and Ga125–F129 parted"}, {"state": "the leaving gas", "is": "a molecule of AlCH₃ClF", "lengths_Å": {"Al137–F110": 1.64}, "bonded_neighbours_Å": {"F110": "Al137 1.64", "Al137": "F110 1.64, C140 1.92, Cl138 2.09"}, "bader_charges_e": {"F110": -0.89, "Al137": 2.44}, "homo_lumo_gap_eV": {"r²SCAN+rVV10": 6.89, "HSE06-D3(BJ)": 7.41}}]}, "structures": {"about": "Positions in Å of the reacting groups and the atoms that hold them, with the vacuum along +z. The minima and saddles are r²SCAN+rVV10's. The slab is periodic in its plane, so two bonded atoms may be printed a cell apart.", "the path's start": "O74 0.08 9.79 11.98; O86 2.69 9.95 12.11; Ga98 1.40 9.99 13.57; O101 4.39 11.80 13.73; O102 1.34 11.90 13.69; O107 1.29 8.00 13.55; F109 2.76 13.88 14.83; F110 2.94 9.94 14.87; O114 -0.04 9.80 14.83; O115 5.98 9.64 14.86; O116 -0.17 14.03 14.86; Ga120 -0.24 7.94 14.95; Ga125 1.12 12.82 15.29; Ga126 4.64 10.78 15.28; F129 4.21 10.12 17.03; F131 -0.39 11.90 16.28; F132 5.86 11.88 16.26; F133 4.95 7.62 16.46; Al137 2.67 9.89 17.80; Cl138 1.61 8.20 17.01; Cl139 2.28 12.17 17.11; C140 2.67 10.07 19.70; H141 3.08 9.18 20.17; H142 3.26 10.93 20.03; H143 1.65 10.20 20.09", "the saddle": "O74 0.08 9.80 11.98; O86 2.69 9.96 12.14; Ga98 1.35 10.00 13.57; O101 4.36 11.79 13.76; O102 1.34 11.90 13.69; O107 1.28 8.00 13.52; F109 2.75 13.93 14.78; F110 2.85 9.99 15.09; O114 -0.04 9.79 14.86; O115 5.97 9.64 14.87; O116 -0.17 14.03 14.86; Ga120 -0.22 7.92 15.00; Ga125 1.13 12.84 15.28; Ga126 4.67 10.82 15.32; F129 4.25 10.11 17.05; F131 -0.38 11.91 16.28; F132 5.90 11.89 16.29; F133 4.80 7.64 16.39; Al137 2.56 9.75 17.36; Cl138 1.58 7.88 16.74; Cl139 2.34 12.20 17.02; C140 2.22 9.85 19.25; H141 2.52 8.92 19.74; H142 2.76 10.67 19.73; H143 1.15 9.99 19.45", "the path's end": "O74 0.05 9.80 11.96; O86 2.67 9.95 12.15; Ga98 1.27 9.97 13.51; O101 4.32 11.77 13.82; O102 1.37 11.86 13.69; O107 1.27 8.00 13.49; F109 2.73 14.03 14.70; F110 3.09 9.56 15.35; O114 -0.06 9.77 14.84; O115 5.93 9.67 14.90; O116 -0.11 14.02 14.86; Ga120 -0.25 7.90 15.05; Ga125 1.22 12.83 15.30; Ga126 4.64 10.91 15.47; F129 4.52 10.08 17.17; F131 -0.25 11.90 16.28; F132 6.02 11.92 16.32; F133 4.54 7.62 16.30; Al137 3.35 8.71 17.11; Cl138 1.29 7.72 16.79; Cl139 2.70 12.16 16.78; C140 3.29 8.39 19.02; H141 3.04 7.35 19.24; H142 4.24 8.63 19.49; H143 2.52 9.00 19.49", "the deeper bound state": "O74 3.00 -2.07 12.02; O86 5.61 -1.94 12.09; Ga98 4.33 -1.90 13.58; O101 7.25 0.00 13.66; O102 4.30 0.00 13.66; O107 4.20 -3.91 13.51; F109 5.65 2.12 14.78; F110 10.31 -3.95 16.23; O114 14.52 -2.18 14.95; O115 8.75 -2.11 14.83; O116 2.82 2.14 14.87; Ga117 8.58 -3.97 15.00; Ga125 4.17 0.94 15.26; Ga126 7.39 -0.95 15.25; Ga127 13.06 -0.98 15.40; F129 5.88 -2.11 14.77; F131 14.41 0.04 16.29; F132 8.77 -0.01 16.27; F136 13.09 -4.38 16.19; Al137 11.71 -3.98 17.23; Cl138 12.54 -1.94 17.60; Cl139 5.79 0.00 16.69; C140 11.55 -5.07 18.79; H141 10.74 -4.73 19.44; H142 11.34 -6.10 18.50; H143 12.47 -5.07 19.38"}, "notes_on_the_results": {"doubts": ["The path's start lies 0.64 eV above the adsorbed complex. No path up to it was converged, so a higher saddle may lie there."]}, "run_times": ["search for a molecule's low forms with the learned potential OrbMol-v2, 2 runs (7 atoms): 12 to 16 s each on 8 vCPUs (AMD EPYC).", "search for the step's paths with the learned potential PET-MAD and D3(BJ) (143 atoms): 5,414 s on 16 vCPUs (Intel Xeon).", "r²SCAN+rVV10 relaxation, with the learned potential PET-MAD choosing the steps, 12 runs (136 to 143 atoms): 41 to 334 s each on 16 vCPUs (AMD EPYC, Intel Xeon).", "r²SCAN+rVV10 single point, with a search for lower electronic states, 15 runs (136 to 143 atoms): 69 to 280 s each on 16 vCPUs (AMD EPYC, Intel Xeon, Intel Xeon 6975P-C).", "r²SCAN+rVV10 relaxation of a molecule in the DFT code, with the learned potential PET-MAD choosing the steps, 3 runs (7 atoms): 19 to 39 s each on 8 vCPUs (AMD EPYC, Intel Xeon).", "r²SCAN+rVV10 single point of a molecule in the DFT code, with a search for lower electronic states, 5 runs (7 atoms): 25 to 82 s each on 8 vCPUs (AMD EPYC, AMD EPYC 9755).", "r²SCAN+rVV10 search for saddles and their ends in the DFT code, with the learned potential PET-MAD choosing the steps (143 atoms): 2,545 s on 16 vCPUs (Intel Xeon).", "rev-vdW-DF2 single point of a molecule in the DFT code, with a search for lower electronic states, 4 runs (7 atoms): 22 to 79 s each on 8 vCPUs (AMD EPYC, Intel Xeon).", "RPBE single point of a molecule in the DFT code, with a search for lower electronic states, 4 runs (7 atoms): 15 to 44 s each on 8 vCPUs (AMD EPYC, Intel Xeon).", "HSE06-D3(BJ) single point of a molecule in the DFT code, with a search for lower electronic states, 4 runs (7 atoms): 27 to 79 s each on 8 vCPUs (AMD EPYC, AMD EPYC 9755).", "ωB97M-V single point of a molecule in the DFT code, with a search for lower electronic states, 2 runs (7 atoms): 51 to 136 s each on 8 vCPUs (AMD EPYC, Intel Xeon).", "rev-vdW-DF2 single point, with a search for lower electronic states, 4 runs (136 to 143 atoms): 44 to 89 s each on 16 vCPUs (AMD EPYC).", "RPBE single point, with a search for lower electronic states, 4 runs (136 to 143 atoms): 32 to 137 s each on 16 vCPUs (AMD EPYC, Intel Xeon).", "HSE06-D3(BJ) single point, with a search for lower electronic states, 2 runs (136 atoms): 14 to 18 s each on one H200.", "ωB97M-V single point, with a search for lower electronic states, 3 runs (136 to 143 atoms): 35 to 49 s each on one H100.", "rev-vdW-DF2 single points on 4 structures in the DFT code, with a search for lower electronic states (143 atoms): 368 s on 16 vCPUs (AMD EPYC).", "RPBE single points on 4 structures in the DFT code, with a search for lower electronic states (143 atoms): 370 s on 16 vCPUs (Intel Xeon).", "HSE06-D3(BJ) single points on 4 structures in the DFT code, with a search for lower electronic states (143 atoms): 70 s on one H100.", "ωB97M-V single points on 4 structures in the DFT code, with a search for lower electronic states (143 atoms): 171 s on one H100.", "r²SCAN+rVV10 force constants by finite differences in the DFT code, 5 runs (136 to 143 atoms): 1,239 to 3,002 s each on 16 vCPUs (AMD EPYC, Intel Xeon).", "r²SCAN+rVV10 force constants by finite differences in the DFT code, 2 runs (7 atoms): 137 to 160 s each on 8 vCPUs (AMD EPYC 9755, Intel Xeon).", "search for bound states with the learned potential PET-MAD and D3(BJ) (143 atoms): 464 s on 16 vCPUs (AMD EPYC).", "HSE06-D3(BJ) single point, with a search for lower electronic states, 2 runs (136 to 143 atoms): 16 to 20 s each on one H100.", "ωB97M-V single point, with a search for lower electronic states (136 atoms): 46 s on one H200.", "search for low forms with the learned potential PET-MAD and D3(BJ) (136 atoms): 863 s on 16 vCPUs (Intel Xeon).", "r²SCAN+rVV10 relaxation of a molecule in the DFT code, with the learned potential OrbMol-v2 choosing the steps, 2 runs (7 atoms): 20 to 31 s each on 16 vCPUs (AMD EPYC).", "a run of the DFT code that needed more memory, 2 runs (7 atoms): 47 to 75 s each on 8 vCPUs (AMD EPYC).", "ωB97M-V single point of a molecule in the DFT code, with a search for lower electronic states, 2 runs (7 atoms): 16 to 18 s each on one H200."]}